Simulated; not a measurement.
{"conductor": "Al3Sc (L12)", "boundary": "Σ3 (112)[1-10] symmetric tilt boundary", "disorientation_deg": 60.0, "guest": "P in place of Al", "series": ["The resistance that guests add to the Σ3 (112)[1-10] symmetric tilt boundary of Al3Sc (L12)", "The resistance that P adds to conductors' grain boundaries"], "method": "Landauer transmission at zero bias between two semi-infinite perfect crystals, from plane-wave PAW DFT in our DFT code, in r²SCAN, PBEsol and LAK (the meta-GGA of Lebeda, Aschebrock and Kümmel), all on one structure. The junction's potential comes from a slab of 236 atoms, with about 15 Å or more of each crystal, k-points that span 38 Å or more, a Gaussian smearing of 0.1 eV and no search for lower electronic states. Each crystal's potential comes from a bulk run of its own. The plane waves fade out smoothly around 330 eV in r²SCAN, 300 eV in PBEsol and 570 eV in LAK. The conductance per area, G, is averaged over the electrons' energies at 300 K, with the atoms at rest, and is summed over 466 inequivalent k-points in r²SCAN, which the program refined. With G₁ and G₂ the perfect crystals' ballistic conductances, the specific resistance is 1/G − (1/G₁ + 1/G₂)/2, a formula that takes the arriving electrons' directions to be randomised. 1 fΩ m² is 10⁻¹⁵ Ω m². Those sizes and methods are of the cell with 1.22 guests per nm². The clean boundary has the same cutoffs, in its own repeat.", "structure_found_by": "The clean boundary is flat, ordered and at 0 K. 9,263 trials on interatomic potentials, ranked by the learned potential PET-MAD, proposed its forms, at the crystal's own composition. r²SCAN relaxed the best in a periodic bicrystal, whose boundaries are about 13 Å apart, and this is the lowest that ended soundly, or the simplest that ties with it. It was then set between two perfect crystals at r²SCAN's lattice, which were held at the offset of that bicrystal's grains, and r²SCAN relaxed the 19 Å between them again, in a slab with about 7 Å or more of each. At 0.61 guests per nm², a learned potential proposed the guest's sites, r²SCAN relaxed 8 of them, and the lowest sound one was taken. Each denser cell starts from that site in a smaller repeat, with no new search, so it needn't be the lowest form at its coverage, and whether it would form wasn't calculated. Every cell was relaxed as a bicrystal with guests at one of its two boundaries, whose grains could part and slide, and then between perfect crystals as the clean one was. The guests are an ordered array, and not a random one. The dilute guest had no moment over 0.1 μB, so no cell has spin.", "tests": "On 15 ordered grain boundaries in 11 conductors, 25 Å of each crystal in the slab changed the resistance by at most 0.5%. Relaxing a region about 10 Å thicker around each of those boundaries changed its resistance by at most 2%. As a second code, SIESTA with TBtrans repeated 200 of our smaller ordered boundaries in PBEsol, on the same structures and by the same formula. Of those, 95 had a guest, and 183 were drawn at random. It gave no result on 2 more. Our DFT code's whole resistance differed from SIESTA's by a median 1.3%, and by at most 20%. In seven null tests, in which the guest was the host's own atom in a shaken supercell, the resistance came within 1.5% of the clean boundary's, and our margin for a real change is twice that. Without the refined run, what the guests add in the main method moved by a median 0.2% of the clean boundary's resistance, and by at most 3%, in 51 cells of 19 cases. A null test at copper's coherent twin was then 3.6% off, so without that run the margin is 7% at a boundary that reflects under a tenth.", "lab_check": "We found no usable measurement of what a known amount of an impurity adds to a boundary's resistance. On elemental metals' clean boundaries this method missed its lab check, as in earlier studies, since real polycrystals resisted up to several times as much.", "the_dilute_site": {"about": "In r²SCAN, PBEsol and RPBE, on r²SCAN's structures, scaled to each method's lattice, at a fixed length and at 0 K. A negative energy favours the boundary over the guest's lowest such site in the bulk. In 20 tests, twice the area moved such an energy by about 0.04 eV on average (3 to 6% of the mean size), and by 0.2 eV at most. The lab check above isn't of these energies.", "sort": "in place of Al", "distance_from_the_boundary's_plane_A": 0.44, "segregation_energy_eV": {"r²SCAN": -1.22, "PBEsol": -1.1, "RPBE": -1.04}}, "by_coverage": [{"guests_per_nm2": 0.61, "guests'_spacing_along_their_rows_and_between_those_A": [13.6, 12.1], "doubts": ["Some of these results are doubtful; see the notes after them."], "results": {"r²SCAN": {"specific_resistance_fOhm_m2": 1.79, "conductance_per_fOhm_m2": 0.2799, "perfect_crystal's_ballistic_conductance_per_fOhm_m2": 0.562, "percent_of_channels_reflected": 50.2, "program's_estimate_of_the_k_sum's_error_in_the_conductance_percent": 0.7}, "PBEsol": {"specific_resistance_fOhm_m2": 1.75, "conductance_per_fOhm_m2": 0.2837, "perfect_crystal's_ballistic_conductance_per_fOhm_m2": 0.564, "percent_of_channels_reflected": 49.7, "program's_estimate_of_the_k_sum's_error_in_the_conductance_percent": 0.8}, "LAK": {"specific_resistance_fOhm_m2": 1.8, "conductance_per_fOhm_m2": 0.2793, "perfect_crystal's_ballistic_conductance_per_fOhm_m2": 0.561, "percent_of_channels_reflected": 50.2, "program's_estimate_of_the_k_sum's_error_in_the_conductance_percent": 0.6}}, "clean_boundary's_specific_resistance_fOhm_m2": {"r²SCAN": 1.78, "PBEsol": 1.74, "LAK": 1.77}, "added_resistance_fOhm_m2": {"r²SCAN": 0.02, "PBEsol": 0.02, "LAK": 0.02}, "added_as_percent_of_the_clean": {"r²SCAN": 1, "PBEsol": 1, "LAK": 1}, "agreement": "The change is within our margin of 3% in every method.", "in_r²SCAN": {"guest's_neighbours_within_1.25_times_its_shortest_bonds_A": {"Sc": [2.62, 2.65, 2.72, 2.79], "Al": [2.72, 2.73, 2.75, 2.87, 3.01, 3.07]}, "widening_over_the_clean_boundary_A": -0.02, "grains'_slide_from_the_start_A": 0.01, "largest_change_in_a_distance_under_3.5_A_from_the_start_A": 0.02, "guest's_Bader_charge_e": -1.96}, "notes_on_the_results": {"doubts": ["In r²SCAN and PBEsol and LAK this cell or the clean one lacks the second, refined self-consistent run, so their difference is less sure.", "In the transmission's longer slab r²SCAN leaves a force of 0.10 eV/Å on a relaxed atom."]}}, {"guests_per_nm2": 1.22, "guests'_spacing_along_their_rows_and_between_those_A": [7.1, 11.6], "doubts": ["Some of these results are doubtful; see the notes after them."], "results": {"r²SCAN": {"specific_resistance_fOhm_m2": 1.77, "conductance_per_fOhm_m2": 0.282, "perfect_crystal's_ballistic_conductance_per_fOhm_m2": 0.562, "percent_of_channels_reflected": 49.8, "program's_estimate_of_the_k_sum's_error_in_the_conductance_percent": 0.8}, "PBEsol": {"specific_resistance_fOhm_m2": 1.73, "conductance_per_fOhm_m2": 0.2857, "perfect_crystal's_ballistic_conductance_per_fOhm_m2": 0.565, "percent_of_channels_reflected": 49.4, "program's_estimate_of_the_k_sum's_error_in_the_conductance_percent": 0.9}, "LAK": {"specific_resistance_fOhm_m2": 1.77, "conductance_per_fOhm_m2": 0.2813, "perfect_crystal's_ballistic_conductance_per_fOhm_m2": 0.561, "percent_of_channels_reflected": 49.9, "program's_estimate_of_the_k_sum's_error_in_the_conductance_percent": 0.8}}, "clean_boundary's_specific_resistance_fOhm_m2": {"r²SCAN": 1.78, "PBEsol": 1.74, "LAK": 1.77}, "added_resistance_fOhm_m2": {"r²SCAN": -0.01, "PBEsol": -0.01, "LAK": 0.0}, "added_as_percent_of_the_clean": {"r²SCAN": -1, "PBEsol": 0, "LAK": 0}, "agreement": "The change is within our margin of 3% in every method.", "in_r²SCAN": {"guest's_neighbours_within_1.25_times_its_shortest_bonds_A": {"Sc": [2.62, 2.64, 2.74, 2.8], "Al": [2.72, 2.73, 2.77, 2.91, 2.99, 3.06]}, "widening_over_the_clean_boundary_A": -0.04, "grains'_slide_from_the_start_A": 0.05, "largest_change_in_a_distance_under_3.5_A_from_the_start_A": 0.11, "guest's_Bader_charge_e": -1.94}, "notes_on_the_results": {"doubts": ["In r²SCAN and PBEsol and LAK this cell or the clean one lacks the second, refined self-consistent run, so their difference is less sure.", "In the transmission's longer slab r²SCAN leaves a force of 0.10 eV/Å on a relaxed atom."]}}], "the_boundary": {"about": "In r²SCAN, for the clean boundary in the periodic bicrystal. A bond joins unlike atoms within 3.61 Å. An atom is disturbed if its neighbours lie, as a root mean square, over a tenth of the shortest bond from their places in either grain.", "lattice_constants_A": [4.087, 4.087, 4.087], "energy_J_m2": 0.94, "excess_volume_A3_per_A2": 0.29, "repeat's_area_A2": 81.8, "the_boundary's_plane_is": "no mirror or glide plane", "disturbed_atoms_per_nm2": 31.8, "net_bonds_missing_per_nm2": 4.9, "shortest_distances_A": {"bicrystal": {"Al–Al": 2.67, "Al–Sc": 2.76, "Sc–Sc": 3.05}, "bulk": {"Al–Al": 2.89, "Al–Sc": 2.89, "Sc–Sc": 4.09}}}, "structure_at_1.22_guests_per_nm2": {"guest's_place_among_the_atoms_between_counted_from_0": 48, "repeat_in_the_plane_A": [[11.5587, 0.0, 0.0], [0.0, 7.0782, 0.0]], "lower_crystal": {"fills_the_heights_below_A": 3.107, "vectors_A": [[5.7793, 0.0, 0.0], [0.0, 7.0782, 0.0], [-2.8897, 2.3594, 1.6684]], "atoms_A": [["Sc", 5.776, 2.254, 6.027], ["Al", 4.331, 2.254, 8.529], ["Al", 7.221, 2.254, 8.529], ["Al", 5.776, 4.614, 7.695]]}, "atoms_between_A": [["Al", 1.446, 2.258, 3.519], ["Al", 4.327, 2.258, 3.524], ["Al", 7.226, 2.258, 3.524], ["Al", 10.107, 2.259, 3.521], ["Al", -0.003, 6.968, 4.364], ["Al", 5.777, 6.967, 4.363], ["Sc", 8.668, 6.971, 4.357], ["Sc", 2.885, 6.968, 4.353], ["Al", 10.116, 4.621, 5.205], ["Al", 1.44, 4.617, 5.203], ["Al", 4.336, 4.612, 5.205], ["Al", 7.221, 4.613, 5.205], ["Al", 8.672, 2.257, 6.019], ["Al", 2.884, 2.257, 6.006], ["Sc", 5.782, 2.248, 6.029], ["Sc", -0.006, 2.259, 6.016], ["Al", 4.328, 6.95, 6.857], ["Al", 1.438, 6.962, 6.865], ["Al", 7.231, 6.96, 6.863], ["Al", 10.111, 6.97, 6.868], ["Al", -0.006, 4.622, 7.733], ["Sc", 8.659, 4.619, 7.737], ["Al", 5.779, 4.593, 7.74], ["Sc", 2.895, 4.606, 7.749], ["Al", 4.333, 2.22, 8.472], ["Al", 1.426, 2.249, 8.478], ["Al", 10.11, 2.255, 8.505], ["Al", 7.244, 2.229, 8.515], ["Sc", 5.777, 6.937, 9.328], ["Al", 2.9, 6.943, 9.368], ["Al", 8.649, 6.964, 9.388], ["Sc", -0.008, 6.99, 9.396], ["Al", 10.091, 4.671, 10.272], ["Al", 1.494, 4.686, 10.345], ["Al", 7.222, 4.644, 10.473], ["Al", 4.358, 4.646, 10.477], ["Sc", 2.874, 2.259, 10.823], ["Al", 5.777, 2.229, 10.879], ["Al", 0.017, 2.328, 10.955], ["Sc", 8.729, 2.279, 10.966], ["Al", 9.997, 6.943, 11.867], ["Al", 1.532, 6.998, 11.895], ["Al", 4.334, 6.971, 11.897], ["Al", 7.196, 6.964, 11.907], ["Sc", 11.503, 4.738, 12.86], ["Al", 4.362, 2.452, 13.134], ["Al", 7.064, 2.432, 13.165], ["Al", 1.556, 2.336, 13.19], ["P", 10.055, 2.444, 13.215], ["Sc", 2.918, 4.846, 13.625], ["Sc", 8.596, 4.8, 13.645], ["Al", 5.752, 4.952, 13.65], ["Al", 10.105, 0.032, 14.57], ["Al", 1.338, 0.021, 14.586], ["Al", 4.333, 0.122, 14.636], ["Al", 7.152, 0.111, 14.636], ["Sc", 11.469, 2.455, 15.446], ["Al", 8.587, 2.489, 15.506], ["Al", 2.856, 2.5, 15.526], ["Sc", 5.734, 2.504, 15.563], ["Al", 1.364, 4.834, 16.17], ["Al", 10.073, 4.841, 16.211], ["Al", 4.292, 4.868, 16.24], ["Al", 7.174, 4.868, 16.245], ["Al", 11.508, 0.092, 17.089], ["Sc", 8.632, 0.107, 17.116], ["Sc", 2.835, 0.093, 17.125], ["Al", 5.733, 0.096, 17.124], ["Al", 1.385, 2.457, 17.942], ["Al", 10.071, 2.461, 17.952], ["Al", 7.184, 2.464, 17.98], ["Al", 4.281, 2.459, 17.981], ["Sc", 11.51, 4.825, 18.748], ["Al", 2.834, 4.817, 18.762], ["Al", 8.626, 4.82, 18.764], ["Sc", 5.728, 4.825, 18.769], ["Al", 4.281, 0.092, 19.625], ["Al", 1.392, 0.095, 19.615], ["Al", 10.067, 0.095, 19.618], ["Al", 7.176, 0.096, 19.626], ["Al", 5.73, 2.465, 20.471], ["Al", 11.508, 2.463, 20.452], ["Sc", 8.623, 2.459, 20.453], ["Sc", 2.836, 2.459, 20.449], ["Al", 7.18, 4.822, 21.286], ["Al", 4.277, 4.823, 21.286], ["Al", 1.397, 4.821, 21.281], ["Al", 10.061, 4.824, 21.282], ["Al", 8.62, 0.1, 22.125], ["Al", 2.839, 0.101, 22.124], ["Sc", 11.509, 0.1, 22.118], ["Sc", 5.729, 0.1, 22.123]], "upper_crystal": {"fills_the_heights_above_A": 22.546, "vectors_A": [[-5.7793, 0.0, 0.0], [0.0, -7.0782, 0.0], [2.8897, -2.3594, 1.6684]], "atoms_A": [["Sc", 5.73, 4.825, 18.792], ["Al", 7.175, 4.825, 21.295], ["Al", 4.285, 4.825, 21.295], ["Al", 5.73, 2.465, 20.461]]}}, "run_times": ["r²SCAN relaxation between two leads, in our DFT code (156 atoms): 12 s on one H200.", "r²SCAN relaxation of a bicrystal and its third vector, in our DFT code, 4 runs (120 to 240 atoms): 41 to 218 s each on 32 vCPUs (AMD EPYC 9755, Intel Xeon).", "r²SCAN relaxation between two leads, in our DFT code, 2 runs (156 to 312 atoms): 74 to 233 s each on 32 vCPUs (AMD EPYC, Intel Xeon).", "r²SCAN transmission in our DFT code (472 atoms): 389 s on one H100.", "PBEsol transmission in our DFT code (472 atoms): 349 s on one H100.", "LAK transmission in our DFT code (472 atoms): 3,301 s on one H100.", "r²SCAN transmission in our DFT code, 2 runs (236 atoms): 1,796 to 2,877 s each on 32 vCPUs (Intel Xeon).", "PBEsol transmission in our DFT code, 2 runs (236 atoms): 2,206 to 2,227 s each on 32 vCPUs (Intel Xeon).", "LAK transmission in our DFT code, 2 runs (236 atoms): 2,764 to 29,773 s each on 32 vCPUs (AMD EPYC, Intel Xeon)."]}